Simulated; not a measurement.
{"formula": "Cs3Tl2NpF9", "space_group": "P-3m1", "property": "electric field gradients and quadrupole couplings", "method": {"name": "r²SCAN+U (U = 1 eV on Np)", "program": "dft", "known_error": "In our tests on 74 crystals, none a known magnet or with a U, 83 quadrupole couplings lay typically 10% from the measured ones, but small ones can be far off, and in four salts with nearly degenerate d orbitals Fe's Mössbauer splittings were mostly 1.6 to 3 times too large."}, "notes": ["The gradients are for atoms at rest. Vzz is the tensor's principal value of largest size. A coupling is the size of eQVzz/h, for the isotope's tabulated quadrupole moment Q (Stone, IAEA, INDC(NDS)-0833, 2021). A site's number counts its element's sites in the structure's order.", "Spin–orbit coupling is left out, which can move the gradients at and beside Tl and Np. In our tests it moved some heavy elements' by next to nothing, and Bi's in Bi₂Se₃ by over half.", "We haven't compared a gradient at Tl with measurement, so the known error doesn't cover it.", "The gradients are those of the magnetic state, whose order, uneven filling of the orbitals or slight distortion can give a site a gradient or an asymmetry that the structure's symmetry forbids. Where it makes a site's atoms differ, the largest is given. An NQR line leaves out the hyperfine field of that order, which would split it.", "The remaining notes are on the crystal's structure and ground state.", "The ground state's moments on neptunium are the spins alone, without the orbital moments that spin–orbit coupling brings. The real moments on neptunium, and their order, may be quite different, or they may vanish.", "r²SCAN+U can choose the wrong magnetic order, or give one to a crystal that really has none."], "caution": "The crystal's structure or ground state is in some doubt; see the notes after the results.", "structure": {"cell": {"a": 7.04, "c": 8.726}, "sites": [["Cs", "1a", 0, 0, 0], ["Cs", "2d", "1/3", "2/3", 0.2575], ["Tl", "2d", "1/3", "2/3", 0.8252], ["Np", "1b", 0, 0, 0.5], ["F", "3e", 0.5, 0, 0], ["F", "6i", 0.1406, 0.8594, 0.6514]], "relaxed_in": "r²SCAN+U (U = 1 eV on Np)", "starting_structure": "a calculated one from the Alexandria database"}, "values": {"sites": {"Cs1": {"Vzz_1e21_V_per_m2": 2.58, "asymmetry": 0.0, "Vzz_axis": "along c", "isotope": "133Cs", "quadrupole_coupling_size_MHz": 0.214, "highest_NQR_line_MHz": 0.046}, "Cs2": {"Vzz_1e21_V_per_m2": -2.83, "asymmetry": 0.0, "Vzz_axis": "along c", "isotope": "133Cs", "quadrupole_coupling_size_MHz": 0.235, "highest_NQR_line_MHz": 0.05}, "Tl": {"Vzz_1e21_V_per_m2": -3.87, "asymmetry": 0.0}, "Np": {"Vzz_1e21_V_per_m2": null}, "F1": {"Vzz_1e21_V_per_m2": 2.49, "asymmetry": 0.3}, "F2": {"Vzz_1e21_V_per_m2": 2.45, "asymmetry": 0.11}}}, "ground_state": {"method": "r²SCAN+U", "program": "dft", "energy_above_hull_meV_per_atom": 63, "magnetic_order": "ferromagnetic", "kind_of_order_is_decided_in_this_method": false}, "notes_on_the_results": {"notes": ["In 10²¹ V/m², Vzz comes out as −25.7 (asymmetry 0.00) at Np. That isn't given as a value, since the f shell may be partly filled, and this calculation can't be relied on for which of its orbitals are filled.", "The remaining notes are on the crystal's structure and ground state.", "The magnetic order is undecided, since the lowest states are too close to rank with confidence. The spins lie 7.0 Å or more apart and hardly couple, so they would be paramagnetic at all but the lowest temperatures.", "The electrons with a U may settle in several states, and this is the lowest that a search found in this cell."]}, "run_times": {"this_property": ["r²SCAN+U single point with electric field gradients (15 atoms, 144 k-points, spin-polarised): 22 s on 16 vCPUs (Intel Xeon)."]}}